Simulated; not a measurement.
{"formula": "La20Cr8C12Te7", "space_group": "Fm-3m", "property": "band gap", "method": {"name": "HSE06, without phonons or spin–orbit coupling", "program": "dft", "known_error": "In our tests HSE06 left no gap in two magnets that are measured to have one of about 1 eV or more."}, "notes": ["The calculation keeps the crystal's symmetry, so it could miss a gap that needs orbitals or charges to order, or atoms to pair.", "The remaining notes are on the crystal's structure and ground state.", "r²SCAN can give a metal moments that are too large, or that the real one lacks, and can choose the wrong order."], "structure": {"cell": {"a": 16.494}, "sites": [["La", "32f", 0.3654, 0.3654, 0.3654], ["La", "48h", 0, 0.1716, 0.1716], ["Cr", "32f", 0.1963, 0.1963, 0.1963], ["C", "48g", 0.1049, 0.25, 0.25], ["Te", "4a", 0, 0, 0], ["Te", "24e", 0.2851, 0, 0]], "relaxed_in": "r²SCAN", "starting_structure": "a guess, made by putting other elements into another crystal's structure, and relaxing or resizing it with learned potentials"}, "values": {"band_gap_eV": 0.0}, "ground_state": {"method": "r²SCAN", "program": "dft", "energy_above_hull_meV_per_atom": 0, "band_gap_eV": 0.0, "band_gap_with_spin_orbit_eV": 0.0, "magnetic_order": "antiferromagnetic"}, "notes_on_the_results": {"notes": ["HSE06's result is from a start with a U on the d or f orbitals (but none in the result), which ends 38 meV per atom below the usual start, with no atom moved."]}, "run_times": {"this_property": ["HSE06 single point with band energies (47 atoms, 4 k-points, bands at 6 k-points, spin-polarised): 5.5 min on 32 vCPUs (Intel Xeon).", "PBEsol+U single point, 3 runs (47 atoms, 4 k-points, spin-polarised): 68 s to 3.8 min each on 4 vCPUs (Intel Xeon), summing to 6.5 min.", "PBEsol+U search for the lowest filling of the orbitals (47 atoms, 4 k-points, spin-polarised, light settings): 7.5 min on 4 vCPUs (Intel Xeon).", "HSE06 single point (47 atoms, 4 k-points, spin-polarised): 13 min on 32 vCPUs (Intel Xeon).", "HSE06 single point with band energies (47 atoms, 4 k-points, bands at 6 k-points, spin-polarised): 28 min on 32 vCPUs (Intel Xeon).", "Together these used 26 vCPU-hours."]}}